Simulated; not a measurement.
{"formula": "Zr8N5", "space_group": "P-4m2", "property": "surface energy and work function", "of": {"face": "(0 0 1)", "terminations": ["Zr, with ZrN at 0.11 Å beneath it as cut", "Zr, with N at 0.13 Å beneath it as cut"]}, "method": {"name": "r²SCAN on a slab", "program": "dft", "known_error": "In our r²SCAN tests, work functions were 0.2 eV too low on average and up to 0.7 (37 faces of 16 crystals), and five elements' mean surface energies within 21% of measurement; compounds' are untested."}, "notes": ["The surface stress is rough: in our test on one face of a metal, it went from 0.8 to 1.9 N/m with the mesh and the thickness.", "The cut breaks 38.4 Zr–Zr (3.13 to 3.42 Å) and 9.6 Zr–N (2.23 to 2.28 Å) bonds per nm², for the two new faces together.", "The slab's two sides differ, so its energy and stress are their means, and any pair of numbers is in the order of the terminations.", "The slab is bare and stoichiometric. A learned potential (PET-OMat) chose its cut and starting positions, from which r²SCAN relaxed it, with its middle held. A reconstruction may have been missed, and no other thickness was tried."], "values": {"mean_surface_energy_J_per_m2": 1.75, "work_function_eV": [3.19, 3.08], "mean_tensile_surface_stress_averaged_over_directions_N_per_m": 2.8, "outer_atoms_move_out_from_slab_middle_A": [{"Zr": -0.2}, {"Zr": -0.18}]}, "structure": {"cell": {"a": 4.564, "c": 9.342}, "sites": [["Zr", "2e", 0, 0, 0.2421], ["Zr", "2f", 0.5, 0.5, 0.2561], ["Zr", "2g", 0, 0.5, 0.0135], ["Zr", "2g", 0, 0.5, 0.4858], ["N", "1a", 0, 0, 0], ["N", "1b", 0.5, 0.5, 0], ["N", "1c", 0.5, 0.5, 0.5], ["N", "2g", 0, 0.5, 0.2469]], "relaxed_in": "r²SCAN", "starting_structure": "a calculated one, made by putting other elements into a structure from the Materials Project or the Crystallography Open Database and relaxing it with the learned potential PET-OMat", "slab": {"atoms": 26, "thickness_A": 18.7, "surface_cell": {"a": 4.56, "b": 4.56, "gamma": 90.0}}}, "ground_state": {"method": "r²SCAN", "program": "dft", "energy_above_hull_meV_per_atom": 31, "magnetic_order": "none"}, "notes_on_the_results": {"notes": ["Another cut of this face gives 1.66 J/m², as the mean of its two sides."]}, "run_times": {"this_property": ["The learned potential PET-OMat, first guess at the structure, which DFT may not use (13 atoms): 10 s on 4 vCPUs (AMD EPYC).", "The learned potential PET-OMat, screening and relaxations of candidate slabs, 3 runs (at most 112 atoms): from 59 s (1 face) to 3.6 min (12 faces) on 16 vCPUs, summing to 5.9 min.", "r²SCAN relaxation in a fixed cell, 2 runs (cell with vacuum): 5 s (26 atoms, 64 k-points, 6 steps) and 5 s (39 atoms, 32 k-points, 5 steps) on one H100 GPU.", "r²SCAN relaxation in a fixed cell (26 atoms, 64 k-points, cell with vacuum, 5 steps): 88 s on 4 vCPUs (AMD EPYC 9R45).", "r²SCAN relaxation in a fixed cell, 2 runs (39 atoms, 32 k-points, cell with vacuum): 54 s (6 steps) and 96 s (7 steps) on 16 vCPUs (AMD EPYC).", "r²SCAN single point (39 atoms, 72 k-points, cell with vacuum): 5 s on one H100 GPU.", "r²SCAN single point, 6 runs: from 9 s (13 atoms, 1,008 k-points) to 82 s (39 atoms, 72 k-points, cell with vacuum) on 16 vCPUs, summing to 4.9 min.", "r²SCAN single point (26 atoms, 144 k-points, cell with vacuum): 3.6 min on 4 vCPUs (Intel Xeon Platinum 8488C).", "Together these used 3.9 vCPU-hours and 14 s of an H100.", "These runs were for 5 cuts of its faces together."]}}